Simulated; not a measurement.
{"formula": "Tl2NdTbSe4", "space_group": "P2/m", "property": "band gap", "method": {"name": "HSE06, without phonons or spin–orbit coupling, but for the values that name the coupling", "program": "our DFT code", "known_error": "In our tests on six semiconductors with 4f electrons in the core, HSE06's gap was narrower than the measured one, mostly an edge of absorption, by 0.35 eV on average and by up to 0.6."}, "notes": ["Real 4f levels can lie within the gap, and absorb light below it.", "Coordinates of k are in the reciprocal axes of the conventional cell.", "The remaining notes are on the crystal's structure and ground state.", "Nd and Tb are calculated as trivalent, with their 4f electrons held in the core, so those moments and levels are left out. Their PAW files are pslibrary's, regenerated with an added f projector that was set by agreement with VASP.", "The ground state's values with spin–orbit coupling are our DFT code's without it, plus the changes that VASP finds in r²SCAN, since our DFT code can't add it with our PAW files that hold 4f electrons in the core."], "structure": {"cell": {"a": 7.299, "b": 4.212, "c": 8.054, "beta": 107.56}, "sites": [["Tl", "1a", 0, 0, 0], ["Tl", "1e", 0.5, 0.5, 0], ["Nd", "1f", 0, 0.5, 0.5], ["Tb", "1g", 0.5, 0, 0.5], ["Se", "2m", 0.2441, 0, 0.7118], ["Se", "2n", 0.2705, 0.5, 0.2915]], "relaxed_in": "r²SCAN+rVV10", "starting_structure": "a calculated one from the Alexandria database"}, "values": {"band_gap_eV": 1.59, "gap_type": "indirect", "valence_top_at": "zone-boundary point k = (0, 0, 0.5)", "conduction_bottom_at": "zone-boundary point k = (0.5, 0.5, −0.5)", "least_direct_gap_eV": 1.74, "least_direct_gap_at": "zone-boundary point k = (0, 0, 0.5)", "band_gap_with_spin_orbit_eV": 1.55, "least_direct_gap_with_spin_orbit_eV": 1.7}, "ground_state": {"method": "r²SCAN+rVV10", "program": "our DFT code", "energy_above_hull_meV_per_atom": 3, "band_gap_eV": 1.29, "band_gap_with_spin_orbit_eV": 1.25, "magnetic_order_without_4f_moments": "none"}, "notes_on_the_results": {"notes": ["The gap with spin–orbit coupling is HSE06's, less the 0.04 eV that the coupling takes from the gap in VASP's r²SCAN on this structure. That is only an estimate. The least direct gap with it is estimated in the same way. The coupling can't be added in our DFT code, since our PAW files with 4f electrons in the core are only scalar-relativistic."]}, "run_times": {"this_property": ["Our DFT code, HSE06 single point with band energies (8 atoms, 72 k-points, bands at 4 k-points): 2.8 min on 16 vCPUs (Intel Xeon)."]}}